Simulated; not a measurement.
{"conductor": "NiSi2 (fluorite)", "grain_boundary": "asymmetric 52.2° boundary (5 -11 3)/(-5 -9 7) (Σ31)", "series": ["Asymmetric high-angle grain boundaries in NiSi2 (fluorite)", "The asymmetric 52.2° boundary (5 -11 3)/(-5 -9 7) (Σ31) in cubic conductors"], "method_of_the_energies": "Plane-wave PAW DFT in our DFT code, at 0 K, without vibrations or spin–orbit coupling. The periodic cell has 225 atoms, and two boundaries about 17 Å apart, which an inversion makes alike. r²SCAN relaxed its atoms (to 0.015 eV/Å, on a coarser mesh, and without the program's test for saddles) and its third vector. The energies are single points on a mesh of 24 k-points in the whole zone, in a single layer along the normal, with a Gaussian smearing of 0.15 eV extrapolated to none, and with the search for lower electronic states on. Those in PBEsol and RPBE are on r²SCAN's structures, scaled evenly to each method's own bulk volume. The plane waves fade out smoothly around 480 eV in r²SCAN, 450 eV in PBEsol and 450 eV in RPBE. The boundary's energy is the excess over the perfect crystal, on the same k-points in the plane, so that much of their error cancels.", "method_of_the_resistance": "Landauer transmission at zero bias between two semi-infinite perfect crystals, from plane-wave PAW DFT in our DFT code, in r²SCAN, PBEsol and LAK (the meta-GGA of Lebeda, Aschebrock and Kümmel), all on one structure. The junction's potential comes from a slab of 321 atoms, with about 15 Å or more of each crystal, k-points that span 38 Å or more, a Gaussian smearing of 0.1 eV and no search for lower electronic states. Each crystal's potential comes from a bulk run of its own. The plane waves fade out smoothly around 480 eV in r²SCAN, 360 eV in PBEsol and 570 eV in LAK. The conductance per area, G, is averaged over the electrons' energies at 300 K, with the atoms at rest, and is summed over 58 inequivalent k-points in r²SCAN, on a fixed mesh of 14×8. With G₁ and G₂ the perfect crystals' ballistic conductances, the specific resistance is 1/G − (1/G₁ + 1/G₂)/2, a formula that takes the arriving electrons' directions to be randomised. 1 fΩ m² is 10⁻¹⁵ Ω m². The junction is one boundary of the periodic cell, cut midway to the next on each side, and not relaxed again. The program's second, refined self-consistent run was left out.", "structure_found_by": "Learned potentials only proposed the structures. 4 independent searches, and one more from their best, made 10,242 trials on the learned PET-MAD-XS, many with annealing, that varied the grains' slide and the boundary's number of atoms, and exchanged unlike atoms, at the crystal's own composition. The learned PET-MAD ranked the best, and another learned potential annealed the lowest again. r²SCAN relaxed 21 candidates, and this is the lowest that ended soundly, as the relaxation's mesh ranked them. No larger repeat was tried, and the search kept the boundary to a layer about 10 Å thick.", "tests": "These tests began from our usual meshes, which have a single layer of k-points along the normal. We tested one randomly drawn high-angle boundary in each of nine conductors, in r²SCAN. Grains about 1.7 times as thick changed the energy by at most 3%. Outside MoSi2, they changed the resistance by 4% in Cu and by under 2% in the rest. In six, 18 Å of each crystal in place of 11, and a finer sum over k-points, each changed the resistance by under 1%. MoSi2's changed by 7% with a longer slab and by 2% with a finer sum. Searches twice as long, from other seeds, changed the energy by at most 1.9% for eight boundaries in elemental metals and eight in compounds, but two of their resistances by 5 and 9%. For one boundary each in CoAl, RhAl, IrAl, NiSi and NiSi2, 22 Å of each crystal in place of 15 changed the resistance by at most 0.4%, though a crystal's potential had strayed by up to 0.5 eV. On 15 ordered grain boundaries in 11 conductors, 25 Å of each crystal in the slab changed the resistance by at most 0.5%. As a second code, SIESTA with TBtrans repeated 21 of our smaller general boundaries and faults in PBEsol, on the same structures and by the same formula. Of those, 9 had guests, and all were drawn at random. Our DFT code's whole resistance differed from SIESTA's by a median 0.9%, and by at most 19%.", "lab_check": "We found no usable measurement of the resistance of a boundary or fault in such a compound. On elemental metals' clean boundaries this method missed its lab check, as in earlier studies, since real polycrystals resisted up to several times as much. These energies haven't been compared with measurements.", "geometry": {"chosen": "At random, from the boundaries with unlike planes on the two sides that fit a small periodic cell, are turned by over 15° and lie over 10° from a symmetric one, leaving out those near Σ3 to Σ11. It stands for a general boundary, but isn't a draw from a real film's.", "lower grain": {"plane": "(5 -11 3)", "along_x": "[-1 -1 -2]"}, "upper grain": {"plane": "(-5 -9 7)", "along_x": "[-1 -1 -2]"}, "disorientation_deg": 52.2, "that_smallest_equivalent_rotation's_axis_from_the_boundary's_normal_deg": 90, "sigma": 31, "largest_strain_of_either_grain_in_the_plane_percent": 0.0, "r²SCAN_lattice_constants_A": [5.386, 5.386, 5.386]}, "doubts": ["Some of these results are doubtful; see the notes after them."], "energy_J_m2": {"r²SCAN": 0.95, "PBEsol": 0.94, "RPBE": 0.81}, "resistance": {"r²SCAN": {"specific_resistance_fOhm_m2": 3.77, "conductance_per_fOhm_m2": 0.1795, "perfect_crystal's_ballistic_conductance_per_fOhm_m2": {"lower grain": 0.543, "upper grain": 0.566}, "percent_of_channels_reflected": {"lower grain": 67.0, "upper grain": 68.3}, "percent_that_must_reflect_for_want_of_a_channel_at_the_same_wavevector_of_this_cell": {"lower grain": 5.0, "upper grain": 9.0}, "change_in_the_resistance_on_every_other_k_point_percent": 4.0}, "PBEsol": {"specific_resistance_fOhm_m2": 3.15, "conductance_per_fOhm_m2": 0.2076, "perfect_crystal's_ballistic_conductance_per_fOhm_m2": {"lower grain": 0.588, "upper grain": 0.612}, "percent_of_channels_reflected": {"lower grain": 64.7, "upper grain": 66.1}, "percent_that_must_reflect_for_want_of_a_channel_at_the_same_wavevector_of_this_cell": {"lower grain": 4.0, "upper grain": 8.0}, "change_in_the_resistance_on_every_other_k_point_percent": 1.5}, "LAK": {"specific_resistance_fOhm_m2": 4.19, "conductance_per_fOhm_m2": 0.1648, "perfect_crystal's_ballistic_conductance_per_fOhm_m2": {"lower grain": 0.523, "upper grain": 0.542}, "percent_of_channels_reflected": {"lower grain": 68.5, "upper grain": 69.6}, "percent_that_must_reflect_for_want_of_a_channel_at_the_same_wavevector_of_this_cell": {"lower grain": 5.0, "upper grain": 8.0}, "change_in_the_resistance_on_every_other_k_point_percent": 3.8}}, "its_range_across_methods_as_percent_of_their_mean": 28.1, "resistivity_that_one_such_boundary_across_a_line_every_10_nm_would_add_uOhm_cm": {"r²SCAN": 37.7, "PBEsol": 31.5, "LAK": 41.9}, "resistance_over_that_of_a_wall_that_scatters_every_electron_at_random": {"r²SCAN": 2.1, "PBEsol": 1.9, "LAK": 2.2}, "copper_by_the_same_methods": {"of": "the same boundary", "specific_resistance_fOhm_m2": {"r²SCAN": 0.193, "PBEsol": 0.193, "LAK": 0.199}, "this_one's_over_that": {"r²SCAN": 20, "PBEsol": 16, "LAK": 21}}, "another_form_of_this_boundary": {"about": "In r²SCAN, the highest form on which one of the searches ended, as the relaxation's mesh ranked them.", "energy_J_m2": 1.1, "specific_resistance_fOhm_m2": 3.83}, "the_boundary": {"about": "In r²SCAN, against the perfect crystal with as many atoms. An atom is disturbed if its dozen or so nearest neighbours lie, as a root mean square, over 0.23 Å from their places on either side, where one of the wrong element counts as missing.", "repeat's_area_A2": 90.3, "excess_volume_A3_per_A2": 0.34, "disturbed_atoms_per_nm2": 60.9, "thickness_of_their_layer_A": 9.2, "change_in_pairs_within_2.51_A_per_nm2": {"Si–Si": 11.1, "Si–Ni": -19.9, "Ni–Ni": 2.2}, "shortest_distances_A": {"Si–Si": {"here": 2.3, "in_the_bulk": 2.69}, "Si–Ni": {"here": 2.17, "in_the_bulk": 2.33}, "Ni–Ni": {"here": 2.43, "in_the_bulk": 3.81}}, "roomiest_hole's_distance_to_its_atoms_A": {"here": 2.42, "in_the_bulk": 2.33}}, "structure": {"repeat_in_the_plane_A": [[6.5966, 0.0, 0.0], [1.0994, 13.6878, 0.0]], "lower_crystal": {"fills_the_heights_below_A": -0.054, "vectors_A": [[-6.5966, 0.0, 0.0], [-1.0994, -13.6878, 0.0], [1.0994, 3.6206, 0.4326]], "atoms_A": [["Ni", 3.848, 6.844, 0.0], ["Si", 1.649, 7.55, -0.324], ["Si", -2.749, 8.963, -0.973]]}, "atoms_between_A": [["Ni", 3.848, 6.844, 0.0], ["Si", 2.756, 11.169, 0.039], ["Si", 6.026, 6.126, 0.353], ["Ni", 4.948, 10.473, 0.399], ["Si", 2.727, 1.114, 0.597], ["Si", 7.147, 9.759, 0.675], ["Ni", 4.92, 0.373, 0.839], ["Si", 3.844, 4.722, 1.021], ["Si", 1.637, 13.434, 1.192], ["Si", 4.955, 8.362, 1.355], ["Ni", 6.03, 4.039, 1.375], ["Ni", 7.145, 7.647, 1.655], ["Si", 1.633, 3.317, 1.669], ["Si", 6.005, 11.974, 1.819], ["Si", 2.721, 6.921, 2.034], ["Ni", 1.629, 11.293, 2.041], ["Si", 6.008, 1.888, 2.279], ["Si", 3.82, 10.579, 2.451], ["Ni", 1.596, 1.233, 2.662], ["Si", 0.538, 5.569, 2.746], ["Si", 3.793, 0.489, 2.905], ["Si", 1.649, 9.17, 2.996], ["Ni", 2.727, 4.808, 3.034], ["Ni", 3.82, 8.465, 3.344], ["Si", 4.968, 4.092, 3.506], ["Si", 2.685, 12.779, 3.534], ["Si", 6.014, 7.799, 3.702], ["Ni", 4.859, 12.072, 3.856], ["Si", 7.075, 11.402, 4.08], ["Si", 2.736, 2.698, 4.112], ["Ni", 4.881, 1.91, 4.246], ["Si", 3.839, 6.356, 4.365], ["Ni", 6.032, 5.792, 4.746], ["Si", 0.508, 1.429, 4.8], ["Si", 4.946, 9.937, 4.854], ["Ni", 7.149, 9.307, 4.935], ["Si", 1.496, 4.757, 5.089], ["Si", 5.936, 13.575, 5.292], ["Si", 2.715, 8.569, 5.393], ["Ni", 1.567, 12.857, 5.52], ["Ni", 6.03, 3.384, 5.795], ["Si", 3.801, 12.154, 5.967], ["Ni", 1.853, 2.758, 6.245], ["Si", 6.897, 7.461, 6.313], ["Si", 1.598, 10.702, 6.343], ["Si", 2.562, 6.397, 6.471], ["Si", 4.093, 2.236, 6.542], ["Si", 5.16, 5.162, 6.693], ["Ni", 3.797, 10.014, 6.802], ["Si", 1.604, 0.593, 7.007], ["Ni", 3.799, 0.006, 7.361], ["Si", 6.957, 12.672, 7.467], ["Si", 0.483, 3.804, 7.751], ["Si", 4.892, 8.099, 7.828], ["Ni", 3.861, 5.981, 8.228], ["Si", 2.922, 3.845, 8.229], ["Si", 1.751, 9.784, 8.463], ["Si", 4.924, 11.618, 8.549], ["Ni", 7.125, 7.864, 8.652], ["Si", 6.117, 5.841, 8.896], ["Si", 1.694, 13.662, 9.161], ["Ni", 3.909, 9.653, 9.224], ["Si", 4.046, 1.622, 9.227], ["Si", 2.752, 7.605, 9.347], ["Ni", 7.183, 11.543, 9.508], ["Si", 6.093, 9.513, 9.812], ["Ni", 3.921, 13.352, 9.815], ["Si", 0.53, 3.437, 10.025], ["Si", 2.79, 11.38, 10.2], ["Si", 3.877, 5.377, 10.404], ["Ni", 6.05, 1.476, 10.42], ["Ni", 2.787, 3.321, 10.603], ["Si", 6.051, 13.169, 10.683], ["Si", 0.597, 7.252, 10.853], ["Si", 1.717, 1.321, 11.001], ["Ni", 6.093, 5.202, 11.157], ["Si", 3.901, 9.078, 11.358], ["Si", 4.948, 3.168, 11.44], ["Ni", 2.785, 7.053, 11.643], ["Si", 7.184, 10.967, 11.732], ["Si", 1.701, 5.003, 11.837], ["Ni", 6.107, 8.914, 12.09], ["Si", 3.907, 12.803, 12.091], ["Si", 4.994, 6.873, 12.334], ["Ni", 2.788, 10.785, 12.481], ["Si", 6.07, 0.935, 12.602], ["Si", 1.703, 8.741, 12.807], ["Si", 2.787, 2.796, 12.907], ["Ni", 6.069, 12.594, 12.97], ["Si", 4.978, 10.58, 13.263], ["Ni", 1.702, 0.767, 13.301], ["Si", 6.076, 4.652, 13.402], ["Si", 1.686, 12.443, 13.673], ["Ni", 4.958, 2.637, 13.745], ["Si", 2.779, 6.516, 13.874], ["Si", 3.88, 0.605, 14.105], ["Ni", 1.69, 4.464, 14.118], ["Si", 6.087, 8.377, 14.337], ["Si", 0.579, 2.447, 14.466], ["Ni", 4.986, 6.335, 14.6], ["Si", 2.795, 10.237, 14.751], ["Si", 3.875, 4.309, 14.921], ["Ni", 1.694, 8.206, 15.07], ["Si", 6.087, 12.08, 15.214], ["Si", 0.596, 6.157, 15.328], ["Ni", 4.98, 10.051, 15.542], ["Si", 1.705, 0.247, 15.587], ["Si", 3.889, 8.012, 15.804], ["Ni", 1.702, 11.907, 15.94], ["Si", 4.977, 2.11, 16.016], ["Si", 7.191, 9.88, 16.263], ["Ni", 3.893, 0.081, 16.394], ["Si", 1.688, 3.955, 16.411]], "upper_crystal": {"fills_the_heights_above_A": 16.567, "vectors_A": [[-6.5966, 0.0, 0.0], [-1.0994, -13.6878, 0.0], [3.2983, 1.8545, 0.4326]], "atoms_A": [["Ni", 3.888, 3.785, 17.216], ["Si", 1.689, 3.962, 16.459], ["Si", -2.708, 4.315, 14.945]]}}, "notes_on_the_results": {"doubts": ["In PBEsol: a crystal's potential in the slab strays from its bulk's by over 0.15 eV somewhere, so the slab may be too short."]}, "run_times": ["r²SCAN relaxation of the bulk, in our DFT code (3 atoms): 10 s on 16 vCPUs (AMD EPYC).", "search for the boundary's low forms, on the learned potentials PET-MAD-XS and PET-MAD, 5 runs: 5,469 to 5,505 s each on 32 vCPUs (AMD EPYC, Intel Xeon).", "anneals by molecular dynamics, and relaxations with a learned potential, and not DFT, 3 runs (210 to 225 atoms): 522 to 584 s each on one shared H100.", "r²SCAN relaxation of a form of the boundary, in our DFT code, 21 runs (210 to 225 atoms): 11 to 20 s each on one H100.", "r²SCAN single points of the grains' perfect crystals, in our DFT code, 2 runs (3 atoms): 7 to 15 s each on one H100.", "r²SCAN single point of the bicrystal, in our DFT code, 2 runs (219 to 225 atoms): 47 to 63 s each on one H100.", "PBEsol relaxation of the bulk, in our DFT code (3 atoms): 11 s on one H200.", "PBEsol single point of the bicrystal, in our DFT code (225 atoms): 30 s on one H100.", "PBEsol single points of the grains' perfect crystals, in our DFT code (3 atoms): 14 s on one H100.", "RPBE relaxation of the bulk, in our DFT code (3 atoms): 7 s on one H200.", "RPBE single point of the bicrystal, in our DFT code (225 atoms): 24 s on one H100.", "RPBE single points of the grains' perfect crystals, in our DFT code (3 atoms): 16 s on one H100.", "r²SCAN transmission in our DFT code, 2 runs (318 to 321 atoms): 136 to 140 s each on one H100.", "PBEsol transmission in our DFT code (321 atoms): 96 s on one H100.", "LAK transmission in our DFT code (321 atoms): 192 s on one H100."]}